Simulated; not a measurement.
{"formula": "Ga5As3Se3", "space_group": "Pmm2", "property": "point defect", "of": {"defect": "Cr on Ga's site", "site": ["Ga", "2g", 0, 0.3419, 0.0079]}, "method": {"name": "HSE06 supercell at one k-point, with the atoms held where r²SCAN+rVV10 left them after a search in PBEsol, and corrected for its size", "program": "VASP 6.6.1, with our DFT code for the band gap and the permittivities, and pydefect 0.10.1 for the correction", "known_error": "Twelve levels of V to Ni in five semiconductors, none an oxide or halide, lay 0.2 eV too near the valence band on average and up to 0.75."}, "notes": ["Charges from +3 to −3 were calculated, in a supercell of 55 atoms whose images lie 9.7 Å apart. There, at one mean-value k-point, away from Γ, VASP relaxed 44 defect structures with PBEsol, and then, with r²SCAN+rVV10, the best at each charge that the defect held. A relaxation stops, often at its first step in the second functional, once it is predicted to gain under 4 meV more in the first or 8 meV in the second, and that gain is counted. One that runs out of steps may have up to 50 meV left. The size correction (after Kumagai and Oba) uses a static permittivity of 11.1 to 12.8 by axis. Of three sites it is on the one that is lowest at a charge of +3, by 0.19 and 0.26 eV in PBEsol. Its other charges were started only there, and on another site its levels may differ.", "VASP then ran HSE06 on five of the defect's structures and on the perfect cell, with the atoms held. Those are the states that were stable in r²SCAN or might become so, with any other spin that lay lowest in PBEsol but that neither of the two could hold, and the hybrid hasn't tested any other charge. The valence-band top is the perfect cell's highest level, moved by r²SCAN's step from its k-point to the true top, and the gap of 1.5 eV is HSE06's by our DFT code.", "Where Cr has a partly filled d or f shell, its levels are less sure, since its structures and spins come from semilocal functionals, and a hybrid too can misplace such a shell.", "Only the nearest neighbours are listed, so longer bonds may be left out."], "caution": "The crystal's structure or ground state is in some doubt; see the notes after the results.", "structure": {"cell": {"a": 3.932, "b": 11.768, "c": 5.62}, "sites": [["Ga", "1a", 0, 0, 0], ["Ga", "2g", 0, 0.3419, 0.0079], ["Ga", "2h", 0.5, 0.1695, 0.5033], ["As", "1c", 0.5, 0, 0.2541], ["As", "2g", 0, 0.1718, 0.7573], ["Se", "1b", 0, 0.5, 0.7553], ["Se", "2h", 0.5, 0.3454, 0.2768]], "relaxed_in": "r²SCAN+rVV10", "starting_structure": "a calculated one, made by putting other elements into a structure from the Materials Project or the Crystallography Open Database and relaxing it with the learned potential PET-OMat"}, "values": {"host_band_gap_eV": 1.47, "stable_charges": [0, -1], "transition_levels": [{"charges": "0/-1", "above_valence_band_eV": 0.75, "below_conduction_band_eV": 0.72}]}, "ground_state": {"method": "r²SCAN+rVV10", "program": "our DFT code", "energy_above_hull_meV_per_atom": 7, "magnetic_order": "none"}, "notes_on_the_results": {"notes": ["As the Fermi level rises through the gap, the defect's charge goes from 0 to −1. (0/−1) lies 0.75 eV above the valence-band top and 0.72 eV below the conduction-band bottom. No positive state was found to be stable in the gap (though the crossing (+1/0) lies only 0.12 eV inside the valence band).", "Counting from the valence-band top, the study from r²SCAN+rVV10's energies, in the same gap, has (+1/0) at 0.08 eV; (0/−1) at 0.93 eV.", "At a charge of 0, with three unpaired electrons and 84% of the atoms' spin on one Cr, it has 3 Se at 2.33 to 2.47 Å and 1 As at 2.50 Å, where Ga had 3 Se at 2.34 to 2.48 Å and 1 As at 2.45 Å. At a charge of −1, with four unpaired electrons and 91% of the atoms' spin on one Cr, it has 3 Se at 2.37 to 2.52 Å and 1 As at 2.59 Å, where Ga had 3 Se at 2.34 to 2.48 Å and 1 As at 2.45 Å, and lies 0.3 Å off the site.", "In HSE06 some of the charge is in a band at a charge of +3, so that state is left out.", "The remaining notes are on the crystal's structure and ground state.", "At its size, the gap in r²SCAN+rVV10 is typically 20 to 40% too narrow, by our tests, and can be under half the real one."]}, "run_times": {"this_property": ["Our DFT code, r²SCAN single point, 2 runs (11 atoms): 19 s (32 k-points) and 36 s (140 k-points) on 4 vCPUs (AMD EPYC).", "Our DFT code, r²SCAN single point with band energies (11 atoms, 100 k-points, bands at 118 k-points): 21 s on 16 vCPUs (AMD EPYC).", "Our DFT code, r²SCAN single point with band energies (11 atoms, 100 k-points, bands at 26 k-points): 25 s on 4 vCPUs (AMD EPYC).", "Our DFT code, HSE06 single point with band energies (11 atoms, 64 k-points, bands at 1 k-point): 3.2 min on 16 vCPUs (Intel Xeon).", "Our DFT code, r²SCAN single point with band energies (11 atoms, 72 k-points, bands at 4 k-points): 24 s on 4 vCPUs (Intel Xeon).", "Our DFT code, r²SCAN DFPT Γ-point phonons, permittivity and Born charges with their ground state (11 atoms, 100 k-points, further k-points of its own for the field's response): 3.0 min on 16 vCPUs (Intel Xeon).", "pydefect, finite-size charge corrections, 49 runs: 1 to 3 s each on 4 vCPUs, summing to 74 s.", "Its runs, timed or not, include those on the perfect crystal, and the semilocal search for the defect's structures."]}}